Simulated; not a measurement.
{"formula": "InV4Se8", "space_group": "R-3m", "property": "orbital make-up of the electronic states", "method": {"name": "r²SCAN, with Löwdin's projections of the states", "program": "our DFT code", "known_error": "In our tests on 61 crystals, our DFT code and VASP agreed within 0.05 eV on a centre and 1 point on a share nine times in ten, but another choice of orbitals often changes a share by 10 to 60% of itself, and typically moves a centre by 0.1 eV, or by 0.3 for an early metal's d and 0.7 for a metal's p."}, "notes": ["Our DFT code projects the states on free atoms' orbitals, made orthogonal by Löwdin's method, and our own script averages over energy, so counts and shares are approximate.", "A shell's centre is the mean energy of the middle 80% of its filled states, over all its element's atoms, and its marks are the means around their 10% and 90% points. Its count includes its share of the bonds, so a formally empty shell has one too.", "Energies are from the Fermi level, and states are counted down to −17 eV. A shell may have gaps between its marks, so its centre is a mean and needn't be a level. Weight in a distant band can pull a mark far out, and the centre too.", "Densities of states are of both spins, and are converged to about 5%, except beside narrow peaks and in dips. Those at the Fermi level are averaged over about 0.1 eV, so beside a steep edge they take in its tail.", "The rest of the states lies in shells that aren't named, such as most elements' outer s, or in no orbital, as between the atoms. Most metals' empty p shells aren't projected on, so their neighbours' counts and shares take in part of that weight.", "These states are calculated without spin–orbit coupling, which would split In 5p and Se 4p.", "The remaining notes are on the crystal's structure and ground state.", "Without a U, r²SCAN can turn an insulating sulfide or selenide with moments into a metal, as r²SCAN did GaV₄S₈ in our tests, though most such metals had no gap in HSE06 either.", "r²SCAN can give a metal moments that are too large, or that the real one lacks, and can choose the wrong order."], "caution": "The crystal's structure or ground state is in some doubt; see the notes after the results.", "values": {"filled_shells": {"In 5s": {"electrons_per_atom": 1.1, "centre_eV": -5.97, "lower_mark_eV": -12.1, "upper_mark_eV": -1.3}, "In 5p": {"electrons_per_atom": 1.4, "centre_eV": null, "lower_mark_eV": null, "upper_mark_eV": -2.9}, "V 3d": {"electrons_per_atom": 3.7, "centre_eV": -2.04, "lower_mark_eV": -5.0, "upper_mark_eV": -0.4}, "Se 4p": {"electrons_per_atom": 4.6, "centre_eV": -3.17, "lower_mark_eV": -5.1, "upper_mark_eV": -1.4}}, "states_at_the_fermi_level_per_eV_per_atom": 0.4, "mean_states_per_eV_per_atom_in_ranges_from_the_fermi_level": {"−1.5 to 0 eV": 0.52, "−0.3 to 0 eV": 0.21, "0 to 0.3 eV": 0.73, "0 to 1.5 eV": 0.44}, "shares_at_the_fermi_level_percent": {"V 3d": 60, "Se 4p": 35, "In 5s": 2, "In 5p": 1, "the rest": 3}, "states_at_the_fermi_level_per_eV_per_atom_of_its_element": {"In 5s": 0.11, "In 5p": 0.035, "V 3d": 0.78, "Se 4p": 0.23}}, "structure": {"cell": {"a": 7.182, "c": 19.974}, "sites": [["In", "3a", 0, 0, 0], ["V", "3b", 0, 0, 0.5], ["V", "9d", 0.5, 0, 0.5], ["Se", "6c", 0, 0, 0.2404], ["Se", "18h", 0.1673, 0.8327, 0.5741]], "relaxed_in": "r²SCAN", "starting_structure": "a calculated one from the Alexandria database"}, "ground_state": {"method": "r²SCAN", "program": "our DFT code", "energy_above_hull_meV_per_atom": 94, "magnetic_order": "antiferromagnetic"}, "notes_on_the_results": {"notes": ["Part of In 5p lies far down, among the s bands, which pull its lower mark down to −13.7 eV, and can pull its centre too, which comes out at −7.39 eV, so neither is given as a value.", "Within 1.5 eV of the Fermi level the density of states, per eV and atom and averaged over about 0.1 eV, is highest (0.93) at −0.50 eV. It stays above half of that from −1.28 to −0.38 eV. Within 1.5 eV of the Fermi level it is lowest (0.095) at +0.70 eV.", "The remaining notes are on the crystal's structure and ground state.", "The crystal's relaxation moved far from the starting structure.", "The crystal lies 94 meV per atom above another structure of this formula, one built by analogy with a form of GaV₄Se₈, in space group Imm2."]}, "run_times": {"this_property": ["Our DFT code, r²SCAN single point with density of states (26 atoms, 6×6×6 k-mesh, 11×11×11 k-mesh for the density of states, spin-polarised): 3.0 min on 16 vCPUs (AMD EPYC)."]}}